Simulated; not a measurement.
{"formula": "Sc2Ru5AlB2", "space_group": "P4/mbm", "property": "electric field gradients and quadrupole couplings", "method": {"name": "r²SCAN", "program": "dft", "known_error": "In our tests on 74 crystals, 83 quadrupole couplings of various elements lay typically 10% from the measured ones, and within 25% four times in five, though small ones can be far off."}, "notes": ["The gradients are for atoms at rest. Vzz is the tensor's principal value of largest size. A coupling is the size of eQVzz/h, for the isotope's tabulated quadrupole moment Q (Stone, IAEA, INDC(NDS)-0833, 2021). A site's number counts its element's sites in the structure's order."], "caution": "Some of these results are doubtful; see the notes after them.", "values": {"sites": {"Sc": {"Vzz_1e21_V_per_m2": 2.86, "asymmetry": 0.76, "isotope": "45Sc", "quadrupole_coupling_size_MHz": 15.2, "highest_NQR_line_MHz": 3.05}, "Ru1": {"Vzz_1e21_V_per_m2": -7.74, "asymmetry": 0.78, "isotope": "101Ru", "quadrupole_coupling_size_MHz": 86.1, "highest_NQR_line_MHz": 23.6}, "Ru2": {"Vzz_1e21_V_per_m2": 4.34, "asymmetry": 0.57, "isotope": "101Ru", "quadrupole_coupling_size_MHz": 48.2, "highest_NQR_line_MHz": 13.7}, "Al": {"Vzz_1e21_V_per_m2": 0.8, "asymmetry": 0.0, "Vzz_axis": "along c", "isotope": "27Al", "quadrupole_coupling_size_MHz": 2.84, "highest_NQR_line_MHz": 0.852}, "B": {"Vzz_1e21_V_per_m2": 0.19, "asymmetry": 0.54, "isotope": "11B", "quadrupole_coupling_size_MHz": 0.184, "highest_NQR_line_MHz": 0.096}}}, "structure": {"cell": {"a": 9.311, "c": 3.013}, "sites": [["Sc", "4g", 0.1751, 0.6751, 0], ["Ru", "2c", 0, 0.5, 0.5], ["Ru", "8j", 0.0702, 0.2149, 0.5], ["Al", "2a", 0, 0, 0], ["B", "4g", 0.3743, 0.8743, 0]], "relaxed_in": "r²SCAN", "starting_structure": "a calculated one from the Alexandria database"}, "ground_state": {"method": "r²SCAN", "program": "dft", "energy_above_hull_meV_per_atom": 0, "magnetic_order": "none"}, "notes_on_the_results": {"notes": ["By Löwdin's projections, Al's p orbital along the axis of Vzz holds 0.72 electrons, and the two across it 0.82 each on average. These counts move charge from anions to cations, so they compare only between sites with like neighbours, and to about 0.03 electron. In our tests an imbalance of under 0.2 electron followed the gradient poorly.", "At Sc, Ru1, Ru2 and B, a coarser mesh of k-points may change the gradient by up to a quarter, or by 0.04 × 10²¹ V/m² where it is small."]}, "run_times": {"this_property": ["r²SCAN single point with electric field gradients, 2 runs (20 atoms): 7 s (352 k-points) and 11 s (700 k-points) on 16 vCPUs (AMD EPYC).", "r²SCAN single point (20 atoms, 352 k-points): 8 s on 16 vCPUs (AMD EPYC).", "Together these used 6.9 vCPU-minutes."]}}